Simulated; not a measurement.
{"formula": "VIrPt2", "space_group": "Ama2", "property": "altermagnetism and spin splitting", "method": {"name": "r²SCAN", "program": "The DFT code and BoltzTraP2 26.3.1", "known_error": "Its classing of a given order agreed with a second analysis for all 137 antiferromagnets in our tests, and r²SCAN overstated the largest splitting by 40% in the one metal that we set against photoemission (Yang et al., arXiv:2405.12575)."}, "notes": ["The remaining notes are on the crystal's structure and ground state.", "r²SCAN can give a metal moments that are too large, or that the real one lacks, and can choose the wrong order."], "caution": "The crystal's structure or ground state is in some doubt; see the notes after the results.", "structure": {"cell": {"a": 4.429, "b": 9.445, "c": 5.493}, "sites": [["V", "4b", 0.25, 0.1628, 0], ["Ir", "4b", 0.25, 0.4193, 0.2527], ["Pt", "4b", 0.25, 0.1681, 0.5063], ["Pt", "4b", 0.25, 0.4134, 0.7474]], "relaxed_in": "r²SCAN", "starting_structure": "a calculated one from the Open Quantum Materials Database"}, "values": {"is_altermagnet": true, "largest_spin_moment_within_a_sphere_μB": 0.83, "wave_type": "d", "mean_splitting_in_the_top_1_eV_of_filled_states_eV": 0.049, "mean_splitting_in_the_bottom_1_eV_of_empty_states_eV": 0.056, "largest_splitting_in_those_filled_states_eV": 0.399, "largest_spin_polarisation_of_a_current_percent": null, "is_clearly_below_other_sorts_of_order": false, "best_other_order_less_best_altermagnet_meV_per_magnetic_atom": 3.9}, "ground_state": {"method": "r²SCAN", "program": "dft", "energy_above_hull_meV_per_atom": 63, "magnetic_order": "antiferromagnetic", "kind_of_order_is_decided_in_this_method": false}, "notes_on_the_results": {"notes": ["In the calculated order, spins are opposed in all of the V–V pairs at 3.79 Å and in all at 3.89 Å. The real crystal's pattern can be another.", "It is an altermagnet, of d-wave type. No translation or inversion takes one spin's atoms to the other's, but a twofold rotation does. So the two spins' bands are split, with a sign that changes across two surfaces through Γ. Of the orders that were searched, the best that isn't an altermagnet lies within 4 meV per V of it, which is too close to rank. An order that alternates from cell to cell is no altermagnet. For each of the 5 distinct ways to double the cell, the one that is most like this order was also run, with no atom moved from this order's own relaxed structure. The lowest of those, which alternates across the (100) planes, lies 6.8 meV per V higher. The energy that is given for the best other order counts the lowest of the doubled cells too.", "The splittings leave out spin–orbit coupling, and are between each band and the same band of the other spin at its k-point. A mean splitting is over a mesh of 1,009 k-points that is skewed to keep off the planes where symmetry allows no splitting. The largest splitting found in the top 1 eV of the filled states is 0.40 eV, between −0.15 and +0.24 eV from the Fermi level, at the zone-boundary point k = (0.5, 0.5, 0.5). Bands are paired in order of energy, which understates a splitting where they cross. By BoltzTraP2, at 300 K and with one relaxation time for both spins, a current is polarised by 4% at most, which is less than the k-mesh resolves. Here k is in the reciprocal axes of the conventional cell.", "The remaining notes are on the crystal's structure and ground state.", "The magnetic order is undecided, since the lowest states are too close to rank with confidence."]}, "run_times": {"this_property": ["r²SCAN single point with band energies (8 atoms, 768 k-points, bands at 504 k-points, spin-polarised): 83 s on 16 vCPUs (Intel Xeon).", "BoltzTraP2, band interpolation and Boltzmann transport for one spin (8 atoms, 10 bands, 518 irreducible k-points): 3 s on 16 vCPUs (AMD EPYC).", "r²SCAN single point, 10 runs (spin-polarised): from 17 s (8 atoms, 384 k-points) to 4.0 min (16 atoms, 192 k-points) on 16 vCPUs (Intel Xeon), summing to 13 min.", "Together these used 3.9 vCPU-hours."]}}